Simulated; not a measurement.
{"property": "capture of carriers at a defect's level", "host": "rock-salt MgO", "formula": "MgO", "space_group": "Fm-3m", "defect": "an interstitial O", "symbol": "O_i", "level": "(-1/-2)", "series": ["Capture at the levels of O_i in rock-salt MgO", "Capture at the (-1/-2) level of O_i in rock-salt MgO, alone and with a neighbouring defect", "Capture at the (-1/-2) level of interstitials in rock-salt MgO", "Capture at the (-1/-2) level of interstitial O, in several hosts"], "method": "Every value is calculated by DFT, and not measured, in our plane-wave PAW DFT code. Each is under its method's name: the screened hybrid HSE06; DD-r²SCAN, which is r²SCAN with a share of 1/ε∞ = 0.333 of unscreened exact exchange; the middle-range hybrid HISS; or plain r²SCAN, whose gap is too narrow. The cell has 160 sites, on r²SCAN's lattice, with one mean-value k-point and smooth cutoffs centred on 510 eV (HSE06 and HISS) and 540 eV (DD-r²SCAN and r²SCAN). Each charge's start came from a search of many sites, shapes and spins in r²SCAN and HSE06. HSE06 relaxed those starts. To find two states that a downhill path joins, one charge's structure is then given the other charge and relaxed. Each method relaxed both states at those spins, and followed each along the line through the minima, with closed shells kept unpolarised. Lower electronic states were searched for at both minima's structures, and not at the other points. The points take a looser SCF tolerance than the default, which moved a test's energy by under 0.2 meV. Where the carrier leaves its orbital on the defect, the difference of the two curves is extended as a straight line. Levels have Kumagai and Oba's correction (Phys. Rev. B 89, 195205), and count from that method's own band edges. The ions beyond the cell are added, as a second vibration that a point charge displaces, to the relaxation energies, Huang–Rhys factors, light, barriers and cross-sections. Cross-sections follow Alkauskas, Yan and Van de Walle (Phys. Rev. B 90, 075202), on each method's anharmonic curves. All take HSE06's electron–phonon coupling with the bands within 26 meV of the edge, uncorrected for the cell's charge, and a point charge's Sommerfeld factor at HSE06's harmonic mean mass. That analysis is by our own code. There is no spin–orbit coupling, dispersion term, vibrational entropy or narrowing of the gap by vibrations.", "lab_check": {"result": "This kind missed most of the marks that were set before it was compared with measurements. Only its levels passed. The figures are HSE06's, mostly for Si, Ge and GaN, and no gate oxide or silicon nitride was checked.", "levels": "Passed in HSE06 and DD-r²SCAN, and missed in the other two. 55 of 57 were found, and missed by 0.13 eV on average (10% of the gap), and by up to 0.67. DD-r²SCAN's missed by 0.13, HISS's by 0.18 and r²SCAN's by 0.28. Differences within a host missed by 0.14 eV, which is 90% of their mean size, though those over 0.2 eV had the right sign in 93% of pairs. The only three in oxides (Ga₂O₃ and ZnO) were all about 0.4 eV too shallow (34 to 71% of their depth). HSE06's gaps of GaN and AlN are 8% too narrow, and the other hybrids' 5 to 16% too wide. Oxides' gaps may be further off.", "relaxation_energies": "Missed. 20 were too large by 0.17 eV on average (53% of the measured mean), as an offset and not a factor, and the other hybrids' were larger still. In GaN about 0.07 eV of that comes from how the measured ones are defined. Changes within a host were good to 28%, and those over 0.1 eV had the right sign in 96% of pairs. Ten phonon energies were 37% too low, largely as they leave out the ions beyond the cell.", "light": "Missed. All 16 energies were too low, by 0.45 eV on average (17%; DD-r²SCAN's missed by 12% and HISS's by 11%) and by up to 1.3 in ZnO, though changes over 0.2 eV within a host all had the right sign. Ten widths in GaN were within 11% on average, but their order was unreliable.", "cross_sections": "Missed badly. 30 of 44 got a value. The 16 that release under three times their relaxation energy were off by a median factor of 10, and by up to 10⁵. The other 14 were off by a median factor of about 6,000, and by up to 10¹⁰ or more, nearly all too low, as were all 7 at attractive centres.", "barriers": "Missed. The cross-sections' own had a value for only 11, which missed by 0.02 eV on average, or as much as their size. Of the 16 classical barriers on the curves, 8 were under 0.1 eV, and the rest were 0.12 to 2.3 eV. So a high barrier or a small cross-section here doesn't show that the real capture is slow."}, "known_error": "A random sample, of 69 levels of 25 defects, was repeated in HSE06 in a cell about twice as large, at one k-point. In gaps over 2 eV the levels moved by 0.3% of the gap on average, the relaxation energies by 1.5% of their mean and the barriers by 5% of theirs. In narrower gaps those were 1.3%, 7% and 27%, the last mostly in a few cases. Cross-sections typically moved under twofold, but at worst by over 10⁵ (in Ge). By the later, fuller set of those repeats, about one in nine distances between the minima, and one in seven Huang–Rhys factors, moved by 10% or more. Searching 26 crossings in all coordinates changed their barriers by about 20% of their mean, and lowered 5 by over 0.1 eV. In a small cell, VASP's HSE06 repeated 172 sums of the two relaxation energies to 0.3% of their mean in the wider gaps, and to 0.5% in the narrower. In one more it ended in another electronic state, and was 55% higher. A barrier that rests on an extended curve is rough. Searching 47 defects again, with three times the random moves, found a state that was over 0.1 eV lower at 5 of their 154 stable charges (3%), all in oxides.", "definitions": "Q is the mass-weighted distance along the straight line from the higher charge's minimum (x = 0) to the lower's (x = 1). A charge's relaxation energy is its energy at the other's structure above its own minimum. Its phonon energy is from the cell's curvature along Q about that minimum, and its Huang–Rhys factor counts the phonons in its relaxation. A barrier on the curves is the least classical energy at which the two states meet, with the carrier at its band's edge. Tunnelling or a crossing off the line can make a real activation energy far lower, and a repulsive centre's field adds to it. Marcus's is (released − λ)²/4λ, for the mean relaxation energy λ, where the two are within twofold. A capture is inverted if it releases more than the final charge's relaxation energy. Light's energies are vertical ones, between the level and that band's edge. They're given where they lie in the gap and both charges keep the carrier on the defect, and don't show that it glows. A width is at half height, for a Gaussian. It takes one vibration along the line for all those in the cell, and so is narrower than they would give wherever soft and stiff ones both take part. A cross-section is for direct capture by many phonons alone, into one final structure, and is the coefficient over √(3kT/m), with the density-of-states mass. It leaves out capture through excited or hydrogen-like states, other vibrations, Auger capture and light, so a real one can be far larger. The carrier is taken to be in its band, though many oxides trap holes by themselves. A host's atom between the sites, with an empty site beside it, has sometimes just swung aside by about 1 Å, with its bonds whole. A small v is a vacancy.", "notes_with_values_in_HSE06_unless_they_name_another_method": ["Some of these results are doubtful; see the notes after them."], "band_gap_eV": {"HSE06": 6.54, "DD-r²SCAN": 8.62, "HISS": 7.81, "r²SCAN": 5.69}, "level_above_valence_band_eV": {"HSE06": 4.75, "DD-r²SCAN": 5.87, "HISS": 5.29, "r²SCAN": 4.1}, "distance_between_the_minima_u½Å": {"HSE06": 4.98, "DD-r²SCAN": 4.98, "HISS": 4.98, "r²SCAN": 4.96}, "longest_move_of_an_atom_Å": {"HSE06": 0.87, "DD-r²SCAN": 0.87, "HISS": 0.88, "r²SCAN": 0.87}, "part_of_each_relaxation_energy_from_ions_beyond_the_cell_eV": 0.42, "states": [{"charge": -1, "net_spin_μB": 1, "structure_in_HSE06": "One O lies 0.94 Å from a 6-fold site of O, with 3 Mg at 1.85 Å and 1 O at 1.88 Å. Of the host's other atoms, these have drawn apart: Mg–O from 2.10 to 2.86 Å, Mg–O from 2.10 to 2.87 Å and Mg–O from 2.10 to 2.87 Å.", "relaxation_energy_eV": {"HSE06": 2.37, "DD-r²SCAN": 2.6, "HISS": 2.61, "r²SCAN": 2.1}, "phonon_energy_meV": {"HSE06": 39, "DD-r²SCAN": 40, "HISS": 41, "r²SCAN": 38}, "Huang_Rhys_factor": {"HSE06": 55.0, "DD-r²SCAN": 59.0, "HISS": 59.0, "r²SCAN": 49.0}}, {"charge": -2, "net_spin_μB": 0, "structure_in_HSE06": "One O lies between the sites, with 4 Mg at 1.83 Å and 4 O at 2.31 Å.", "relaxation_energy_eV": {"HSE06": 2.73, "DD-r²SCAN": 2.93, "HISS": 2.96, "r²SCAN": 2.56}, "phonon_energy_meV": {"HSE06": 48, "DD-r²SCAN": 49, "HISS": 49, "r²SCAN": 48}, "Huang_Rhys_factor": {"HSE06": 53.0, "DD-r²SCAN": 56.0, "HISS": 56.0, "r²SCAN": 50.0}}], "electron_capture": {"reaction": "O_i(-1) + e⁻ → O_i(-2)", "centre": "repulsive", "energy_released_eV": {"HSE06": 1.79, "DD-r²SCAN": 2.76, "HISS": 2.52, "r²SCAN": 1.59}, "barrier_on_the_curves_eV": {"DD-r²SCAN": 0.0, "HISS": 0.03}, "Marcus's_barrier_eV": {"HSE06": 0.06, "DD-r²SCAN": 0.0, "HISS": 0.01, "r²SCAN": 0.06}, "absorbed_light_that_frees_the_carrier_eV": {"HSE06": 4.16, "DD-r²SCAN": 5.36, "HISS": 5.13, "r²SCAN": 3.69}, "doubts_on_the_cross_section": "In HSE06, HISS and r²SCAN the curves cross close to the minimum at which the coupling was taken, where a coupling that is linear in the move vanishes, so the cross-section may be off tenfold or more, mostly by being too small.", "direct_multiphonon_cross_section_at_300_K_cm²": {"HSE06": 3.7e-21, "HISS": 2.1e-20, "r²SCAN": 1.9e-21}, "its_range_among_the_hybrids_in_decades": 0.8, "in_HSE06": {"coupling_eV_per_u½Å": 0.0064, "coupling_taken_at": "O_i(-1)", "Sommerfeld_factor_at_300_K": 0.011, "coefficient_at_300_K_cm³_per_s": 7.2e-14, "cross_section_cm²": {"150 K": 1.6e-22, "450 K": 1.9e-20}, "its_activation_energy_near_300_K_eV": 0.11}}, "hole_capture": {"reaction": "O_i(-2) + h⁺ → O_i(-1)", "centre": "attractive", "energy_released_eV": {"HSE06": 4.75, "DD-r²SCAN": 5.87, "HISS": 5.29, "r²SCAN": 4.1}, "barrier_rests_on_an_extended_curve_in": "HSE06, HISS and r²SCAN", "barrier_on_the_curves_eV": {"DD-r²SCAN": "not found, as too few points count"}, "Marcus's_barrier_eV": {"HSE06": 0.48, "DD-r²SCAN": 0.87, "HISS": 0.56, "r²SCAN": 0.34}, "emitted_light_eV": {"HSE06": 2.38, "DD-r²SCAN": 3.26, "HISS": 2.68, "r²SCAN": 2.0}, "its_width_at_0_K_eV": {"DD-r²SCAN": 0.61, "HISS": 0.61}, "doubts_on_the_cross_section": "An attractive centre often captures much faster through its hydrogen-like states.", "direct_multiphonon_cross_section_at_300_K_cm²": {"HSE06": 4.6e-24, "HISS": "under 1e-24", "r²SCAN": 1.7e-21}, "in_HSE06": {"coupling_eV_per_u½Å": 0.0055, "coupling_taken_at": "O_i(-1)", "Sommerfeld_factor_at_300_K": 31.0, "coefficient_at_300_K_cm³_per_s": 3.5e-17, "cross_section_cm²": {"150 K": 2.1e-24, "450 K": 2.5e-23}, "its_activation_energy_near_300_K_eV": 0.08}}, "agreement_between_methods": {"the_level_lies": {"in the gap's upper half": "HSE06, DD-r²SCAN, HISS and r²SCAN"}, "the_lower_barrier_on_the_curves_is": {"the electron's": "HSE06, HISS and r²SCAN"}, "the_electron's_capture_is": {"not inverted": "HSE06, DD-r²SCAN, HISS and r²SCAN"}, "the_hole's_capture_is": {"inverted": "HSE06, DD-r²SCAN, HISS and r²SCAN"}, "range_of_λ_among_the_hybrids_as_percent_of_its_mean": 9}, "atoms_in_HSE06": {"orbital_that_takes_the_carrier": "By Löwdin's projections at x = 0.5 and one k-point, which can make like atoms differ, it has 44% on O1 (mostly p) and 41% on O2 (mostly p), and 0% on the half of the atoms that is furthest from the defect.", "bonds_and_near_distances_that_change_most_Å_from_-1_to_-2": ["O1–Mg4 2.634 → 1.832", "Mg3–O2 2.866 → 2.413", "Mg2–O2 2.862 → 2.425", "Mg1–O2 2.870 → 2.434", "O1–O2 1.88 → 2.31", "O4–Mg4 2.109 → 2.436", "O3–Mg4 2.110 → 2.425"], "columns": "atom | place at x = 0, in Å from the defect's middle | move to x = 1, in Å | moments at x = 0 and 1, in μB | Bader charges likewise", "nearest_atoms": ["O1 | 0.00 0.00 0.00 | 0.51 -0.51 -0.50 | 0.44 0.00 | -1.30 -1.67", "Mg1 | -0.54 0.55 -1.68 | -0.01 0.00 0.11 | 0.01 0.00 | 1.73 1.74", "Mg2 | 1.68 0.55 0.55 | -0.12 0.00 0.01 | 0.01 0.00 | 1.74 1.74", "Mg3 | -0.55 -1.68 0.55 | -0.01 0.12 0.01 | 0.01 0.00 | 1.74 1.74", "O2 | -1.08 1.08 1.09 | 0.25 -0.26 -0.25 | 0.44 0.00 | -1.30 -1.71", "O3 | 1.70 -1.70 0.57 | 0.14 -0.14 0.26 | 0.01 0.00 | -1.73 -1.71", "O4 | -0.57 -1.70 -1.70 | -0.26 -0.13 -0.14 | 0.01 0.00 | -1.73 -1.71", "O5 | 1.70 0.57 -1.70 | 0.14 0.25 -0.14 | 0.01 0.00 | -1.73 -1.71", "Mg4 | 1.52 -1.52 -1.52 | 0.05 -0.04 -0.04 | 0.01 0.00 | 1.74 1.74"]}, "curves_in_HSE06": {"columns": "x | Q in u½Å | the cell's energy in eV above its own minimum, of O_i(-1) | of O_i(-2). Brackets mark a point that the curve leaves out, as one charge's electrons are changing their state there or before it, and a dash one that wasn't obtained.", "points": ["-0.64 | -3.17 | 2.613 | –", "-0.48 | -2.40 | 1.418 | (5.025)", "-0.33 | -1.66 | 0.626 | (4.055)", "-0.19 | -0.94 | 0.187 | (3.240)", "0.00 | 0.00 | 0.000 | 2.310", "0.12 | 0.62 | 0.065 | 1.822", "0.25 | 1.25 | 0.230 | 1.432", "0.38 | 1.87 | 0.457 | 1.105", "0.50 | 2.49 | 0.712 | 0.810", "0.62 | 3.11 | 0.980 | 0.534", "0.75 | 3.74 | 1.260 | 0.282", "0.88 | 4.36 | 1.579 | 0.084", "1.00 | 4.98 | (1.952) | 0.000", "1.17 | 5.82 | (2.221) | 0.235", "1.26 | 6.28 | (2.649) | 0.640", "1.36 | 6.79 | – | 1.450", "1.46 | 7.27 | – | 2.661"]}, "host_crystal": {"primitive_cell_Å": ["2.1019 -2.1019 0.0000", "-2.1019 0.0000 -2.1019", "2.1019 2.1019 0.0000"], "supercell_matrix": [[1, 4, 5], [-1, -2, 3], [3, -2, -1]], "nearest_image_Å": 12.6, "means_over_directions_in_r²SCAN": {"optical_permittivity": 3.01, "static_permittivity": 9.8, "mean_longitudinal_optical_phonon_meV": 89}, "masses_of_one_band_and_valley_in_HSE06": {"electron": {"density_of_states": 0.36, "harmonic_mean": 0.36}, "hole": {"density_of_states": 2.3, "harmonic_mean": 0.86}}}, "notes_on_the_results": {"notes_with_values_in_HSE06_unless_they_name_another_method": ["O_i(-1) is never the lowest charge (a negative U), by at least 0.22 eV: 0 and -2 are equal at 4.98 eV from the valence band's edge.", "In HSE06 and r²SCAN the carrier changes its orbital on the defect between the minima. The curves keep to one orbital, so barriers beyond that change are less sure.", "In HSE06, DD-r²SCAN, HISS and r²SCAN an atom moves by over 0.6 Å, so one straight vibration describes the change only roughly."]}, "run_times": ["HSE06 relaxation and search for lower electronic states in our DFT code, 3 runs (161 atoms): 17 to 21 s each on one H100.", "HSE06 in our DFT code: both charges' relaxations, the points of both curves, and the searches for lower electronic states (161 atoms): 202 s on one H100.", "HSE06 relaxation of the perfect supercell, and band edges in the primitive cell, in our DFT code (160 atoms): 14 s on one H200.", "HSE06 electron–phonon couplings with the band edges in our DFT code (161 atoms): 107 s on one H100.", "DD-r²SCAN in our DFT code: both charges' relaxations, the points of both curves, and the searches for lower electronic states (161 atoms): 276 s on one H100.", "DD-r²SCAN relaxation of the perfect supercell, and band edges in the primitive cell, in our DFT code (160 atoms): 20 s on one H200.", "HISS in our DFT code: both charges' relaxations, the points of both curves, and the searches for lower electronic states (161 atoms): 237 s on one H100.", "HISS relaxation of the perfect supercell, and band edges in the primitive cell, in our DFT code (160 atoms): 35 s on one H200.", "r²SCAN in our DFT code: both charges' relaxations, the points of both curves, and the searches for lower electronic states (161 atoms): 1,074 s on 32 vCPUs (AMD EPYC 9755).", "r²SCAN relaxation of the perfect supercell, and band edges in the primitive cell, in our DFT code (160 atoms): 13 s on 32 vCPUs (AMD EPYC)."]}